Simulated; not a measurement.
{"formula": "Sc2NbFe9", "space_group": "R-3m", "property": "Bader charges", "method": {"name": "r²SCAN, with Bader's analysis of the density", "program": "our DFT code", "known_error": "In our tests on over 100 crystals, our DFT code's and VASP's mean charges of an element differed by 0.01 e in the median, and by about 0.3 e at most, in perchlorates, where our DFT code's match a calculation with all the electrons."}, "notes": ["Sites are numbered by element in the order of the structure's list, and are given only where an element's atoms differ by 0.05 e or more.", "A Bader charge is not an oxidation state: in a salt it's usually smaller, and in an alloy it also counts how the atoms share the space.", "Our own script averages the atoms' charges, and gives any maximum of the density on a bond between two like atoms of a non-metal or metalloid to those atoms.", "Electrons between the atoms, as in an electride, count as an atom's unless the density has a maximum there.", "The remaining notes are on the crystal's structure and ground state.", "r²SCAN puts the magnetic metals Cr, Fe and Co too low in energy beside many of their compounds, so one that has been made can seem unstable, most of all where that element is among its competing phases.", "r²SCAN can give a metal moments that are too large, or that the real one lacks, and can choose the wrong order."], "values": {"mean_charges_e": {"Sc": 1.45, "Nb": 1.06, "Fe": -0.44}, "charges_of_unlike_sites_e": {"Fe1": -0.68, "Fe2": -0.3, "Fe3": -0.45}, "mean_basin_volumes_Å3": {"Sc": 10.8, "Nb": 16.6, "Fe": 14.2}}, "structure": {"cell": {"a": 4.905, "c": 23.915}, "sites": [["Sc", "6c", 0, 0, 0.1422], ["Nb", "3a", 0, 0, 0], ["Fe", "3b", 0, 0, 0.5], ["Fe", "6c", 0, 0, 0.333], ["Fe", "18h", 0.1661, 0.8339, 0.2505]], "relaxed_in": "r²SCAN", "starting_structure": "a calculated one from the Alexandria database"}, "ground_state": {"method": "r²SCAN", "program": "our DFT code", "energy_above_hull_meV_per_atom": 103, "magnetic_order": "ferrimagnetic"}, "run_times": {"this_property": ["Our DFT code, r²SCAN single point with Bader charges (12 atoms, 500 k-points, spin-polarised): 33 s on 16 vCPUs (AMD EPYC)."]}}